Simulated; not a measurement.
{"material": "amorphous SiO₂", "defect": "Se in place of Si", "method": "These results are calculated by density functional theory, in the hybrid HSE06 unless a key names another functional. The film is modelled by 6 periodic cells, with no surface, which were chosen from 12 for a low energy, a wide gap and few dangling bonds. First the learned potential PET-MAD-S 1.6 quenched them from the melt at about 80 K/ps, with springs to keep hot anions from pairing. r²SCAN then aged each by keeping whichever of over 100 local disturbances lowered it, and r²SCAN+rVV10 relaxed it to zero stress. Plain r²SCAN then relaxed its atoms once more. Each site is a random Si atom of a cell. The film only relaxes about the defect, and isn't melted or annealed with it, so an impurity that was there during growth may be bonded otherwise. Our plane-wave PAW DFT code relaxed each charge at fixed volume and spin, first in r²SCAN (500 eV) from distorted starts and from the neighbouring charges' structures, and then in HSE06 (450 eV) from the best of those, at the k-point (¼, ¼, ¼), with Γ too for the band edges. Spin–orbit coupling and zero-point motion are left out. Charged cells have Kumagai and Oba's correction, and vertical levels that of Gake et al., both in our own code, with the film's dielectric constants from perturbation theory in r²SCAN, at Γ in one to three of its cells.", "known_error": "In our tests, mostly on vacancies, H and main-group guests in oxides and nitrides, a site's thermodynamic level in HSE06 moved by 0.05 eV in VASP at the same structures (root mean square), by 0.2 in a cell four times as large, and by 0.2 with 60% more starts, which moved a mean of six sites by 0.1. Most hardly moved, and a few by 1 eV or more. Those starts moved HSE06's vertical levels by 0.4 eV, and formation energies in both HSE06 and r²SCAN by 0.2, apart from two sites in Si₃N₄. Where we compared them, HSE06's gaps of such cells lay from about 1.5 eV under measured ones (SiO₂ and AlN) to about 1 over (Nb₂O₅), so whether a level near an edge is in a real film's gap isn't settled.", "check_against_measurements": "In HSE06, eleven vertical levels in amorphous oxides were 0.9 eV from measured absorption, photoemission and detrapping energies (root mean square), which misses our bar of 0.6, though an absorption also has the attraction that these leave out. The error in a change was 1.2 eV, against 2.1 for predicting none. HSE06's thermodynamic levels in two silicate glasses failed against redox potentials in melts: under 80% of pairs were in order, and changes were worse than predicting none. A melt compensates each charge and these cells don't, and the errors follow the defect's charge, by about 1 eV for each unit.", "warnings": ["Some of these results are doubtful; see the notes after them."], "definitions": "A level is the Fermi level at which two relaxed charges are equal in energy, whatever barrier lies between them. A vertical level keeps the atoms of its first charge, and has no attraction between electron and hole. Each method's edges are its own highest filled and lowest empty levels of the same cell with nothing added. They can be tail states, and they and the film's own traps can lie on the miscoordinated atoms that a fast quench leaves. U is the level at which a charge gains an electron less that at which it loses one. It is given only at sites where every carrier is on or beside the defect, and the spin on the Se changes in both steps with no bond between anions made or broken, so its mean needn't be the difference of the mean levels. A carrier counts as spread if under about half of it lies in a sphere of 15 atoms' volume. So small a cell can't hold a shallow, hydrogen-like state. A state with no unpaired electron is spin-restricted. Each method has its own state of each charge, which is the lowest that it found, except that one with a spread carrier has to be 0.7 eV lower to count, and one with a carrier trapped elsewhere 0.5 eV. Charges that weren't tried can be lower, as the film itself can trap further carriers. A bond is any contact within 0.45 Å of the covalent radii's sum that no third atom bridges at over 80°. Formation energies have the Fermi level at the method's own valence edge, and exchange atoms with trigonal Se and Si. They leave out what the glass itself gained, where undoing the defect shows a gain. If the Se held all the change, its formal valence would be the charge plus 4.", "charges_tried": ["+2", "+1", "0", "−1"], "sites": 6, "levels": [{"charges": "+2/+1", "above_valence_edge_in_hse06_ev": {"mean": 0.81, "standard_deviation": 0.24, "sites": 6}, "below_conduction_edge_in_hse06_ev": {"mean": 6.68, "standard_deviation": 0.24, "sites": 6}, "above_valence_edge_by_site_in_hse06_ev": [0.71, 1.24, 0.53, 0.9, 0.73, 0.73], "above_valence_edge_in_r2scan_ev": {"mean": -0.21, "standard_deviation": 0.23, "sites": 6}, "notes_on_hse06": ["At 1 of the 6 sites the spin changes on the atoms beside the Se, and hardly on the Se itself."]}, {"charges": "+1/0", "above_valence_edge_in_hse06_ev": {"mean": 1.4, "standard_deviation": 0.21, "sites": 6}, "below_conduction_edge_in_hse06_ev": {"mean": 6.09, "standard_deviation": 0.23, "sites": 6}, "above_valence_edge_by_site_in_hse06_ev": [1.2, 1.28, 1.54, 1.7, 1.19, 1.47], "above_valence_edge_in_r2scan_ev": {"mean": 0.57, "standard_deviation": 0.18, "sites": 6}, "notes_on_hse06": ["At 1 of the 6 sites the spin changes on the atoms beside the Se, and hardly on the Se itself."]}, {"charges": "0/−1", "above_valence_edge_in_hse06_ev": {"mean": 5.6, "standard_deviation": 0.39, "sites": 6}, "below_conduction_edge_in_hse06_ev": {"mean": 1.89, "standard_deviation": 0.38, "sites": 6}, "above_valence_edge_by_site_in_hse06_ev": [5.72, 5.91, 4.84, 5.62, 5.79, 5.74], "above_valence_edge_in_r2scan_ev": {"mean": 4.6, "standard_deviation": 0.36, "sites": 6}}], "vertical_levels": [{"from_charge": "+2", "to_charge": "+1", "above_valence_edge_in_hse06_ev": {"mean": 3.92, "standard_deviation": 0.53, "sites": 6}, "below_conduction_edge_in_hse06_ev": {"mean": 3.58, "standard_deviation": 0.54, "sites": 6}, "above_valence_edge_by_site_in_hse06_ev": [3.5, 4.87, 3.37, 3.87, 4.05, 3.84]}, {"from_charge": "+1", "to_charge": "+2", "above_valence_edge_in_hse06_ev": {"mean": -1.31, "standard_deviation": 0.09, "sites": 3}, "below_conduction_edge_in_hse06_ev": {"mean": 8.8, "standard_deviation": 0.11, "sites": 3}, "above_valence_edge_by_site_in_hse06_ev": [null, -1.39, null, -1.21, null, -1.35], "notes_on_hse06": ["At 3 of the 6 sites there is no value, as a carrier lay away from the defect, the orbital nearest the gap wasn't the defect's, the changed state wasn't found on it, or a calculation failed. The mean leaves such sites out.", "At 3 of the 6 sites it lies within the valence band."]}, {"from_charge": "+1", "to_charge": "0", "above_valence_edge_in_hse06_ev": {"mean": 3.05, "standard_deviation": 0.2, "sites": 6}, "below_conduction_edge_in_hse06_ev": {"mean": 4.45, "standard_deviation": 0.22, "sites": 6}, "above_valence_edge_by_site_in_hse06_ev": [2.81, 3.0, 3.3, 3.25, 2.89, 3.02]}, {"from_charge": "0", "to_charge": "+1", "above_valence_edge_in_hse06_ev": {"mean": 0.16, "standard_deviation": 0.28, "sites": 5}, "below_conduction_edge_in_hse06_ev": {"mean": 7.34, "standard_deviation": 0.3, "sites": 5}, "above_valence_edge_by_site_in_hse06_ev": [0.0, -0.03, 0.0, 0.62, null, 0.22], "notes_on_hse06": ["At 2 of the 6 sites it lies within the valence band.", "At 1 of the 6 sites there is no value, as a carrier lay away from the defect, the orbital nearest the gap wasn't the defect's, the changed state wasn't found on it, or a calculation failed. The mean leaves such sites out."]}, {"from_charge": "0", "to_charge": "−1", "above_valence_edge_in_hse06_ev": {"mean": 7.8, "standard_deviation": 0.29, "sites": 6}, "below_conduction_edge_in_hse06_ev": {"mean": -0.31, "standard_deviation": 0.29, "sites": 6}, "above_valence_edge_by_site_in_hse06_ev": [7.98, 7.98, 7.33, 7.65, 8.14, 7.75], "notes_on_hse06": ["At 5 of the 6 sites it lies within the conduction band."]}, {"from_charge": "−1", "to_charge": "0", "above_valence_edge_in_hse06_ev": {"mean": 3.14, "standard_deviation": 0.63, "sites": 6}, "below_conduction_edge_in_hse06_ev": {"mean": 4.35, "standard_deviation": 0.63, "sites": 6}, "above_valence_edge_by_site_in_hse06_ev": [3.22, 3.7, 2.0, 3.61, 2.86, 3.44]}], "u_by_charge_in_hse06_ev": {"+1": {"mean": 0.51, "standard_deviation": 0.3, "sites": 5}, "0": {"mean": 4.38, "standard_deviation": 0.3, "sites": 5}}, "states_in_hse06": [{"charge": "+2", "sites_where_it_is_the_lowest_of_the_charges_tried_somewhere_in_the_gap": 6, "sites_by_unpaired_electrons": {"0": 6}, "bonds_of_the_added_Se": {"O": {"mean_number": 4.0, "mean_length_angstrom": 1.63}}, "formation_energy_in_r2scan_ev": {"mean": 7.98, "standard_deviation": 0.14, "sites": 6}}, {"charge": "+1", "sites_by_where_its_carriers_lie": {"on or beside the defect": 6}, "sites_where_it_is_the_lowest_of_the_charges_tried_somewhere_in_the_gap": 6, "sites_by_unpaired_electrons": {"1": 6}, "sites_by_element_with_most_spin": {"O": 6}, "spin_on_the_added_Se_where_the_state_has_unpaired_electrons": {"mean": 0.22, "standard_deviation": 0.09, "sites": 6}, "bonds_of_the_added_Se": {"O": {"mean_number": 3.8, "mean_length_angstrom": 1.74}}, "formation_energy_in_r2scan_ev": {"mean": 7.76, "standard_deviation": 0.19, "sites": 6}}, {"charge": "0", "sites_by_where_its_carriers_lie": {"on or beside the defect": 6}, "sites_where_it_is_the_lowest_of_the_charges_tried_somewhere_in_the_gap": 6, "sites_by_unpaired_electrons": {"0": 6}, "bonds_of_the_added_Se": {"O": {"mean_number": 3.8, "mean_length_angstrom": 1.8}}, "formation_energy_in_r2scan_ev": {"mean": 8.34, "standard_deviation": 0.23, "sites": 6}}, {"charge": "−1", "sites_by_where_its_carriers_lie": {"on or beside the defect": 6}, "sites_where_it_is_the_lowest_of_the_charges_tried_somewhere_in_the_gap": 6, "sites_by_unpaired_electrons": {"1": 6}, "sites_by_element_with_most_spin": {"Se": 6}, "spin_on_the_added_Se_where_the_state_has_unpaired_electrons": {"mean": 0.58, "standard_deviation": 0.02, "sites": 6}, "bonds_of_the_added_Se": {"O": {"mean_number": 3.5, "mean_length_angstrom": 1.91}}, "formation_energy_in_r2scan_ev": {"mean": 12.94, "standard_deviation": 0.4, "sites": 6}}], "film": {"cells": 6, "atoms_in_a_cell": {"O": 72, "Si": 36}, "atoms_of_all_its_cells_by_number_of_bonds_in_r2scan": {"O": {"2": 432}, "Si": {"4": 216}}, "density_in_r2scan_rvv10_g_per_cm3": 2.26, "static_dielectric_constant_in_r2scan": 3.8, "electronic_dielectric_constant_in_r2scan": 2.14, "gap_in_hse06_ev": 7.49, "gap_in_r2scan_ev": 6.37, "cells_found_to_trap_one_hole_stably_with_nothing_added_in_hse06": "2 of 6", "cells_found_to_trap_one_electron_stably_with_nothing_added_in_hse06": "1 of 6"}, "notes_on_the_results": {"warnings": ["HSE06 often shares a hole between two O in silica, as at five of our six sites of Al there, where spin resonance finds it on one."]}, "run_times": ["a batch of r²SCAN relaxations in our DFT code, 129 runs (108 atoms): 15 to 1,223 s each on 16 vCPUs (AMD EPYC, Intel Xeon).", "a batch of r²SCAN single points in our DFT code, 6 runs (108 atoms): 9 to 12 s each on 16 vCPUs (AMD EPYC).", "a batch of HSE06 relaxations in our DFT code, 36 runs (108 atoms): 68 to 756 s each on 16 vCPUs (AMD EPYC).", "a batch of HSE06 single points in our DFT code, 12 runs (108 atoms): 28 to 1,315 s each on 16 vCPUs (AMD EPYC)."]}